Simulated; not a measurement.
{"formula": "Y2Se", "space_group": "Cmcm", "property": "orbital make-up of the electronic states", "method": {"name": "r²SCAN+rVV10, with Löwdin's projections of the states", "program": "our DFT code", "known_error": "In our tests on 61 crystals, our DFT code and VASP agreed within 0.05 eV on a centre and 1 point on a share nine times in ten, but another choice of orbitals often changes a share by 10 to 60% of itself, and typically moves a centre by 0.1 eV, or by 0.3 for an early metal's d and 0.7 for a metal's p."}, "notes": ["Our DFT code projects the states on free atoms' orbitals, made orthogonal by Löwdin's method, and our own script averages over energy, so counts and shares are approximate.", "A shell's centre is the mean energy of the middle 80% of its filled states, over all its element's atoms, and its marks are the means around their 10% and 90% points. Its count includes its share of the bonds, so a formally empty shell has one too.", "Energies are from the Fermi level, and states are counted down to −17 eV. A shell may have gaps between its marks, so its centre is a mean and needn't be a level. Weight in a distant band can pull a mark far out, and the centre too.", "Densities of states are of both spins, and are converged to about 5%, except beside narrow peaks and in dips. Those at the Fermi level are averaged over about 0.1 eV, so beside a steep edge they take in its tail.", "The rest of the states lies in shells that aren't named, such as most elements' outer s, or in no orbital, as between the atoms. Most metals' empty p shells aren't projected on, so their neighbours' counts and shares take in part of that weight.", "The d shell of Y is wide enough to take in part of the neighbours' states, so its weight in the filled states and at the Fermi level can be too high.", "These states are calculated without spin–orbit coupling, which would split Se 4p."], "structure": {"cell": {"a": 3.864, "b": 14.848, "c": 5.774}, "sites": [["Y", "4c", 0, 0.0543, 0.25], ["Y", "4c", 0, 0.3394, 0.25], ["Se", "4c", 0, 0.6957, 0.25]], "relaxed_in": "r²SCAN+rVV10", "starting_structure": "a calculated one from the Alexandria database"}, "values": {"filled_shells": {"Y 4d": {"electrons_per_atom": 2.0, "centre_eV": -1.71, "lower_mark_eV": -6.9, "upper_mark_eV": -0.2}, "Se 4p": {"electrons_per_atom": 4.6, "centre_eV": -4.52, "lower_mark_eV": -5.6, "upper_mark_eV": -3.2}}, "states_at_the_fermi_level_per_eV_per_atom": 0.67, "mean_states_per_eV_per_atom_in_ranges_from_the_fermi_level": {"−1.5 to 0 eV": 0.76, "−0.3 to 0 eV": 1.04, "0 to 0.3 eV": 0.56, "0 to 1.5 eV": 0.56}, "shares_at_the_fermi_level_percent": {"Y 4d": 86, "Se 4p": 4, "the rest": 10}, "states_at_the_fermi_level_per_eV_per_atom_of_its_element": {"Y 4d": 0.86, "Se 4p": 0.089}}, "ground_state": {"method": "r²SCAN+rVV10", "program": "our DFT code", "energy_above_hull_meV_per_atom": 13, "magnetic_order": "none"}, "notes_on_the_results": {"notes": ["Within 1.5 eV of the Fermi level the density of states, per eV and atom and averaged over about 0.1 eV, is highest (1.30) at −0.30 eV. It stays above half of that from −0.53 to +0.03 eV. Within 1.5 eV of the Fermi level it is lowest (0.28) at the lower end of that range."]}, "run_times": {"this_property": ["Our DFT code, r²SCAN+rVV10 single point with density of states (6 atoms, 600 k-points, 3,888-point k-mesh for the density of states): 27 s on 16 vCPUs (AMD EPYC)."]}}